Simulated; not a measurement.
{"formula": "WMo2Te4Se2", "space_group": "P-6m2", "property": "refractive index and optical absorption", "method": {"name": "r²SCAN+rVV10 by independent particles, moved to HSE06's gap, without excitons, local fields, phonons or spin–orbit coupling", "program": "dft", "known_error": "In our tests on 54 crystals with direct gaps over 1.2 eV, it missed the refractive index measured below the gap by 3% on average, while Abbe numbers were about a quarter too high, and absorption near the edge was often only half the measured."}, "notes": ["Local fields would lower the index and the absorption most for light polarised perpendicular to its layers. In our tests on four layered semiconductors, that index less the one within the layers was 0.2 to 0.6 too high, so a large birefringence may be half the real one, and a small one many times too small or of the wrong sign. If p, d or f levels of W and Te form a band edge, spin–orbit coupling mixes them, which can brighten a weak or forbidden transition, though not one that parity forbids, and can shrink the spread between polarisations.", "The remaining notes are on the crystal's structure and ground state.", "Without spin–orbit coupling, a narrow gap in r²SCAN+rVV10 of a compound of Sb, Te, Hg or Tl can be too wide as well as too narrow.", "With spin–orbit coupling a gap in r²SCAN+rVV10 is usually too narrow, so it needn't be nearer the real one than the gap without."], "caution": "Some of these results are doubtful; see the notes after them.", "values": {"refractive_index_at_long_wavelengths": 3.72, "electronic_permittivity": 13.8, "refractive_index_at_589_nm": 4.47, "refractive_index_at_589_nm_by_polarisation": {"across c": 4.9, "along c": 3.61}, "birefringence_at_long_wavelengths": 0.855, "birefringence_at_589_nm": 1.29, "abbe_number": null, "onset_of_direct_absorption_at_1_per_μm_eV": 1.49, "onset_above_band_gap_eV": 0.59, "onset_of_direct_absorption_at_10_per_μm_eV": 1.73, "direct_absorption_at_589_nm_per_μm": 32, "efficiency_of_an_ideal_solar_cell_0.5_μm_thick_by_direct_absorption_percent": 16.9}, "structure": {"cell": {"a": 3.451, "c": 21.523}, "sites": [["W", "1a", 0, 0, 0], ["Mo", "2h", "1/3", "2/3", 0.3167], ["Te", "2g", 0, 0, 0.2317], ["Te", "2g", 0, 0, 0.4017], ["Se", "2h", "1/3", "2/3", 0.0751]], "relaxed_in": "r²SCAN+rVV10", "starting_structure": "a calculated one from the Alexandria database"}, "ground_state": {"method": "r²SCAN+rVV10", "program": "dft", "energy_above_hull_meV_per_atom": 42, "magnetic_order": "none"}, "notes_on_the_results": {"notes": ["Every transition is moved up by 0.27 eV, which makes the least direct gap 0.90 eV, as in HSE06. That is also its band gap.", "The transition across r²SCAN+rVV10's least direct gap, at H, is weak: its Kane energy 2|p|²/m is 0.02 eV, as a mean over polarisations (0.03 across c and 0.00 along c). The first transition at that point whose mean Kane energy is 1 eV or more lies 0.61 eV higher.", "Direct absorption that is under 1 per μm, but can still matter in a thick piece, begins at the least direct gap of 0.90 eV.", "Some polarisation reaches 1 per μm at 1.48 eV, and at 1.90 eV all of them do, a spread of 0.42 eV. By axis, it is first reached at 1.48 eV across c and 1.90 eV along c.", "Up to 8 eV, the mean ε₂, smoothed by 0.1 eV, has peaks of 15 at 2.2 eV, 15 at 3.3 eV, 15 at 4.8 eV and 6.3 at 7.2 eV.", "Light of 589 nm lies above the direct gap, so the index there is the real part of a complex one, which we haven't tested and which can change fast with the wavelength. The mean index doesn't rise from 656 nm to 486, where it is 4.78 and 3.84, so it has no Abbe number.", "Sunlight (AM1.5G) offers 52.1 mA/cm² above the band gap of 0.90 eV, of which a film 500 nm thick on a mirror, with no reflection at its front, absorbs 30.9. With only the radiative loss of a perfect absorber with that gap, a film's efficiency would be 16.9%.", "Spin–orbit coupling, which is left out, narrows the least direct gap by 0.21 eV, and may move the onsets by as much.", "The onsets share the error of HSE06's gap. In our tests on 27 semiconductors to which it gave under 1 eV, HSE06 missed the measured gap by 0.2 eV on average."]}, "run_times": {"this_property": ["HSE06 single point with band energies (9 atoms, 128 k-points, bands at 3 k-points): 74 s on 16 vCPUs (AMD EPYC).", "HSE06 single point (9 atoms, 128 k-points): 91 s on 16 vCPUs (AMD EPYC).", "r²SCAN+rVV10 single point with independent-particle optics, 2 runs (9 atoms, 200 k-points): 42 s (1 k-point for the optics, 29 empty bands) and 9.3 min (56 empty bands, k·p interpolation between the k-points) on 4 vCPUs (AMD EPYC).", "Together these used 84 vCPU-minutes."]}}